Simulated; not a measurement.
{"formula": "La", "space_group": "P6_3/mmc", "property": "dilute substitutional solute", "of": {"solute": "Mg"}, "method": {"name": "r²SCAN supercell, relaxed in a fixed cell and corrected for its strain", "program": "dft", "known_error": "In pure non-magnetic metals, plain r²SCAN missed 22 measured heats of solution by 0.13 eV on average and up to 0.5, 32 changes of volume by 0.6 Å³ and up to 3.8, with transition metals' the worst, and 18 bindings with a vacancy by 0.07 eV and up to 0.2, and all three heats at saturation were 0.3 to 0.7 eV too high."}, "notes": ["Those differ slightly, which adds to the error of any difference between the runs, and can by itself fail a check.", "One atom of Mg took the place of one of La in a supercell of 48 atoms that repeats every 12.0 Å, and the atoms were relaxed in the fixed cell. Each of two unlike sites was calculated.", "An element's sites are numbered in the order in which the structure lists them."], "values": {"replaces": "La", "site": ["La", "2c", "1/3", "2/3", 0.25], "heat_of_solution_from_its_element_eV": -0.15, "heat_of_solution_at_saturation_eV": 0.17, "change_of_volume_Å3_per_solute_atom": -17.2, "strongest_binding_with_a_neighbouring_vacancy_eV": null}, "structure": {"cell": {"a": 3.782, "c": 12.036}, "sites": [["La", "2a", 0, 0, 0], ["La", "2c", "1/3", "2/3", 0.25]], "relaxed_in": "r²SCAN", "starting_structure": "a measured one from the Crystallography Open Database"}, "ground_state": {"method": "r²SCAN", "program": "dft", "energy_above_hull_meV_per_atom": 0, "magnetic_order": "none"}, "notes_on_the_results": {"notes": ["With a lone vacancy of La1, a check fails. One La lies 9.7 Å away, about as far as the supercell reaches, yet its bond to one La, which is 8.9 Å from the defect, goes from 3.78 to 3.51 Å. So the distortion may be that of the defect and its copies together, and a lone one's may differ. The crystal itself has a lower form, into which the defect lets it relax. With the atom put back, the supercell of 48 atoms relaxes to 5 meV per atom under the crystal, or 0.24 eV in all. There La has moved furthest, by 0.30 Å, and to within 0.1 Å the space group is P6_3/m. In a metal, so small a gain may come from the sampling of k-points. So any figure below for the binding energy is only as calculated, and doesn't count as a value.", "Its heat of solution on La2 is −0.15 eV, counted from hcp Mg (space group P6_3/mmc), so dissolving it gives off heat. The heat would be −0.06 eV on La1. At saturation the heat on La2 is 0.17 eV, with a chemical potential, counted from the element at 0 K, of −0.32 eV for Mg, in equilibrium with solid La₄Mg from the Materials Project. The higher the heat at saturation, the less dissolves.", "With the Mg on La2, relaxing moves the nearest atoms: 12 La by 0.08 Å inwards on average. The Mg stays on the site, and as nearest neighbours has 12 La at 3.61 to 3.73 Å. By the cell's stress and the host's bulk modulus, each atom of Mg would shrink the crystal by 17.2 Å³, or 46% of a mean atom's volume. This state has no moments, and no run started with one on the solute.", "On La1 the Mg would change the volume by −14.9 Å³, and has 12 La at 3.66 to 3.75 Å.", "Its binding energy with a vacancy of La2 at 3.78 Å is −0.06 eV, so they repel. There the Mg, which is on La2, moves 0.21 Å away from the empty site. With other neighbours it is −0.08 eV for La1 at 3.72 Å. Each is counted from the solute and the vacancy in cells of their own, with every cell corrected for its strain. A lone vacancy takes 1.43 eV on La2 and 1.52 eV on La1. No binding was calculated with the Mg on La1, where its heat is within 0.1 eV of the lowest.", "No site between the atoms was calculated. Each cell was relaxed again after the Mg, or a lone vacancy's neighbour, had been pushed 0.3 Å off its place, so that no symmetry could hold it. That lowered the cell's energy by 0.24 eV for the lone vacancy of La1 and 0.34 eV for the lone vacancy of La2, and the results above are for those forms. A lower form may still have been missed. Zero-point motion and the entropy of vibrations are left out."]}, "run_times": {"this_property": ["Choice of a supercell: 3 s on 16 vCPUs (Intel Xeon).", "r²SCAN single point, 3 runs (4 atoms, 1,500 k-points): 8 to 15 s each on 4 vCPUs (AMD EPYC), summing to 37 s.", "r²SCAN single point, 2 runs (47 atoms, 5×5×5 k-mesh): 2.0 to 3.0 min each on 16 vCPUs (AMD EPYC).", "r²SCAN relaxation in a fixed cell, 12 runs (12 k-points): from 26 s (48 atoms, 4 steps) to 7.8 min (47 atoms, 22 steps) on 16 vCPUs (AMD EPYC), summing to 31 min.", "r²SCAN single point, 5 runs (5×5×5 k-mesh): from 1.7 min (48 atoms) to 6.3 min (47 atoms) on 16 vCPUs (AMD EPYC), summing to 21 min.", "r²SCAN single point, 5 runs (5×5×5 k-mesh): from 51 min (48 atoms) to 69 min (47 atoms) on 16 vCPUs (AMD EPYC), summing to 4.8 h.", "r²SCAN relaxation in a fixed cell, 8 runs (12 k-points): from 34 s (48 atoms, 3 steps) to 6.5 min (47 atoms, 12 steps) on 16 vCPUs (AMD EPYC), summing to 26 min.", "Together these used 99 vCPU-hours.", "Its runs, timed or not, include those on the perfect crystal, but not any shared ones behind its elements' energies and its competing phases."]}}